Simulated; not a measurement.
{"material": "amorphous SiO₂/largely crystalline HfO₂ with an oxide layer of 50% Na and 50% Zr", "family": "dipole layers between amorphous silica and largely crystalline hafnia", "design": {"dopant": "Zr", "codopant": "Na", "share": 50}, "added_cations_1e14_per_cm2": {"Na": 3.63, "Zr": 3.63}, "method": "Learned potentials made this structure. NEP89 quenched the two films, and PET-MAD relaxed them, and then, with every mass set to 25 u, melted the middle of the stack at 5000 K, held it at 3200 K for 4.5 ps, cooled it to 1400 K in 9 ps and then to 100 K, and relaxed it. r²SCAN at 500 eV (PAW, Γ point, dipole correction) then relaxed it for up to 12 steps, towards 0.12 eV/Å. Atoms tagged 0 stayed where the potentials put them, and those tagged 2 moved as one body. The undoped stacks' and crystalline oxides' values were calculated beforehand in the DFT code, with the same PAW files. A threshold shift is the vacuum step of a blank, which is the same stack with a layer of HfO₂, less this stack's.", "check_against_measurements": "This method missed its check: for six elements, differences between mean shifts were 0.32 V off, where 0.25 was allowed and predicting no change gives 0.44. That supports a large change's direction, and not its size. The other quantities are unchecked. No measured shift was compared for Na. No measured shift was compared for Zr.", "limits": "There is no silicon channel, gate metal or fixed charge, and the layer was put at the interface by hand. The potentials have no explicit long-range electrostatics. PET-MAD's energies favour large dipoles more than r²SCAN's do, so it probably exaggerates differences between layers. The slab's free faces can set its gap. The melt's height is fixed by an assumed volume for each oxide, which the added thickness mostly repeats.", "note": "This is one small glass. Its step scatters from glass to glass by 0.6 to 1.2 V, depending on the layer, so only the mean of many is a prediction. A state's shares are as the DFT code divides it among the atoms, and another division would give other shares.", "zero_of_the_shifts": "The blank only adds HfO₂ to HfO₂, which should shift nothing, yet its vacuum step lies 0.26 ± 0.05 V from that of the stack with no layer, for an unknown cause. So the zero of these shifts is unsure by about that much, and those from the blank were mostly more negative than the measured ones.", "threshold_shift_of_all_cells_V": {"mean": -0.966, "standard_error": 0.083, "cells": 127, "mean_from_the_stack_with_no_layer": -0.701}, "r2SCAN": {"vacuum_step_hafnia_less_silica_eV": -0.295, "slab_gap_eV": 4.192, "highest_filled_state_shares": {"O": 0.96, "Si": 0.0, "Hf": 0.04, "Zr": 0.0, "Na": 0.0}, "lowest_empty_state_shares": {"O": 0.6, "Si": 0.18, "Hf": 0.11, "Zr": 0.05, "Na": 0.06}, "threshold_shift_V": -1.043, "largest_force_left_eV_per_angstrom": 0.073, "dopants": {"Na": {"effective_coordination_number": 4.67, "oxygen_bond_angstrom": 2.413, "share_of_its_oxygens_on_Si": 0.68, "share_of_its_oxygens_on_Hf": 0.42}, "Zr": {"effective_coordination_number": 5.4, "oxygen_bond_angstrom": 2.088, "share_of_its_oxygens_on_Si": 0.35, "share_of_its_oxygens_on_Hf": 0.65}}, "Si_O_Si_bridges": 42, "oxygens_on_one_Si": 12, "O_O_bonds": 0}, "structure_from_the_learned_potentials": {"cell_angstrom": [10.5, 10.5, 29.0], "elements": "O Si O O O O Si O O O Si O O O Si O O Si O Si O Si O O O Si O Si Si O Si Si O O O O Si O O O O O Si O O O O O Si Si Si Si O O O O O O O O Si O O Si Si Si O O Si O Si O Hf O O O Hf Hf Hf O O O Hf Hf O O O Hf Hf O O Hf O O O O Hf O O Hf Hf Hf O O O O O O Hf O Hf O O O O O Hf O Hf Hf O Hf O Hf O O O O O O Hf O Hf O O O O O Hf Hf O O O O O O Zr Zr O O Na O Na Na Na O O O O Zr O Zr", "tags": "101011110110010110111010100010111101110000100001001010100100000101101100222222211122122112121111122112221122211121212121212121212211221212111211111111111111111111", "positions_angstrom": [[8.247, 2.887, 13.024], [9.276, 6.598, 9.087], [1.048, 9.967, 10.14], [2.996, 5.014, 5.37], [7.887, 3.164, 10.51], [8.416, 9.127, 15.322], [1.157, 6.057, 14.777], [0.144, 0.076, 12.578], [1.563, 6.036, 7.101], [8.785, 6.451, 10.612], [10.222, 10.206, 11.083], [9.256, 2.443, 7.654], [2.486, 1.594, 9.094], [7.323, 0.743, 14.204], [8.118, 1.306, 7.543], [9.509, 0.983, 10.348], [4.448, 6.147, 12.261], [5.619, 5.34, 8.641], [3.086, 0.453, 11.558], [2.518, 0.199, 10.071], [10.129, 5.393, 14.734], [3.418, 9.474, 7.624], [3.587, 3.863, 13.0], [8.483, 7.932, 8.568], [3.496, 1.629, 14.249], [4.455, 5.193, 6.073], [5.246, 6.572, 5.71], [1.819, 4.564, 6.437], [7.099, 1.736, 12.954], [4.248, 5.209, 7.73], [4.484, 2.83, 13.899], [0.857, 3.768, 10.675], [0.724, 7.576, 15.175], [9.964, 4.312, 11.441], [0.328, 7.123, 9.033], [6.676, 7.51, 11.566], [6.983, 9.821, 14.914], [2.141, 4.866, 11.04], [0.644, 3.569, 8.941], [4.739, 2.2, 7.787], [10.146, 8.079, 6.659], [4.772, 8.794, 7.048], [8.371, 7.649, 11.669], [6.522, 4.073, 8.122], [7.016, 1.912, 6.509], [3.622, 9.763, 9.227], [6.17, 6.789, 8.169], [7.223, 0.847, 11.594], [5.922, 2.996, 7.031], [5.887, 7.631, 6.795], [8.016, 1.555, 10.355], [8.675, 8.676, 7.143], [10.178, 1.919, 17.152], [8.685, 10.321, 7.192], [1.336, 2.476, 11.489], [0.257, 4.085, 6.334], [2.465, 3.141, 6.958], [8.807, 7.388, 13.181], [2.119, 8.528, 7.477], [7.323, 1.287, 8.958], [10.026, 3.853, 7.788], [3.101, 0.407, 6.891], [5.366, 3.873, 5.771], [5.974, 6.019, 11.614], [0.922, 7.451, 7.54], [8.397, 3.999, 11.803], [7.172, 5.052, 12.201], [9.201, 5.213, 8.188], [3.028, 5.257, 12.388], [5.513, 5.297, 10.222], [3.167, 1.871, 7.639], [7.318, 8.254, 6.305], [9.687, 2.448, 22.1], [8.332, 9.452, 23.561], [3.081, 5.948, 23.571], [8.331, 5.948, 23.562], [9.7, 5.947, 22.094], [7.03, 4.195, 23.2], [9.699, 9.449, 22.092], [6.555, 7.762, 17.619], [7.102, 9.276, 19.464], [4.135, 7.545, 18.0], [1.785, 7.698, 23.201], [7.036, 7.698, 23.192], [4.64, 4.398, 17.688], [8.273, 0.712, 21.611], [5.882, 2.45, 23.629], [8.075, 9.286, 17.611], [5.517, 7.878, 19.388], [3.023, 4.19, 21.62], [7.117, 4.543, 18.163], [1.777, 0.7, 23.208], [1.679, 2.094, 19.371], [4.5, 9.581, 20.031], [10.201, 4.273, 17.947], [2.387, 4.94, 18.993], [10.288, 3.615, 15.942], [0.629, 2.448, 23.63], [5.552, 4.196, 21.816], [5.169, 7.977, 16.111], [5.548, 4.096, 19.443], [4.447, 5.948, 22.098], [0.304, 4.196, 21.818], [5.892, 5.953, 23.62], [1.79, 5.123, 15.95], [8.285, 3.482, 16.173], [3.036, 7.7, 21.616], [5.551, 0.702, 21.816], [4.435, 2.45, 22.107], [0.526, 2.57, 14.439], [0.13, 0.707, 18.723], [3.526, 9.024, 15.927], [5.893, 9.447, 23.622], [5.597, 2.31, 12.799], [5.562, 7.7, 21.804], [1.527, 7.432, 17.811], [7.03, 0.701, 23.199], [6.988, 2.629, 19.701], [4.447, 9.45, 22.1], [10.443, 7.57, 18.92], [3.073, 2.451, 23.589], [3.306, 0.829, 19.437], [8.274, 4.189, 21.612], [8.493, 2.963, 18.264], [0.64, 5.952, 23.625], [10.156, 9.764, 17.266], [3.081, 9.451, 23.572], [4.387, 2.497, 20.069], [0.303, 0.702, 21.817], [3.022, 0.712, 21.621], [8.984, 7.125, 15.154], [4.616, 6.116, 15.811], [1.778, 4.195, 23.207], [8.324, 2.45, 23.58], [8.128, 0.816, 18.329], [0.314, 7.699, 21.808], [7.278, 6.24, 15.419], [8.287, 7.7, 21.607], [6.454, 0.698, 19.659], [0.793, 4.051, 19.621], [10.253, 5.901, 19.993], [0.639, 9.446, 23.623], [2.015, 10.407, 18.147], [10.06, 9.404, 19.804], [5.352, 3.354, 15.132], [2.047, 6.025, 13.423], [3.093, 5.874, 17.456], [1.579, 9.228, 16.36], [6.434, 10.035, 16.427], [5.169, 5.984, 20.025], [9.715, 0.61, 15.152], [5.0, 0.872, 18.32], [3.909, 2.587, 10.881], [4.344, 0.76, 16.181], [4.809, 9.393, 12.225], [5.907, 8.853, 14.248], [1.382, 0.005, 14.925], [9.136, 7.442, 17.404], [9.092, 9.001, 11.116], [1.61, 1.303, 13.305], [9.763, 2.469, 19.866], [6.262, 4.739, 16.279]]}, "structure_after_r2SCAN": {"cell_angstrom": [10.5, 10.5, 29.0], "elements": "O Si O O O O Si O O O Si O O O Si O O Si O Si O Si O O O Si O Si Si O Si Si O O O O Si O O O O O Si O O O O O Si Si Si Si O O O O O O O O Si O O Si Si Si O O Si O Si O Hf O O O Hf Hf Hf O O O Hf Hf O O O Hf Hf O O Hf O O O O Hf O O Hf Hf Hf O O O O O O Hf O Hf O O O O O Hf O Hf Hf O Hf O Hf O O O O O O Hf O Hf O O O O O Hf Hf O O O O O O Zr Zr O O Na O Na Na Na O O O O Zr O Zr", "tags": "101011110110010110111010100010111101110000100001001010100100000101101100222222211122122112121111122112221122211121212121212121212211221212111211111111111111111111", "positions_angstrom": [[8.265, 2.965, 12.982], [9.276, 6.598, 9.087], [1.053, 9.961, 10.1], [2.996, 5.014, 5.37], [7.952, 3.219, 10.458], [8.402, 9.198, 15.19], [1.118, 6.111, 14.623], [0.118, 0.131, 12.513], [1.563, 6.036, 7.101], [8.783, 6.467, 10.598], [10.218, 10.245, 11.024], [9.256, 2.443, 7.654], [2.486, 1.594, 9.094], [7.281, 0.852, 14.168], [8.118, 1.306, 7.543], [9.553, 1.029, 10.254], [4.445, 6.245, 12.189], [5.619, 5.34, 8.641], [3.084, 0.453, 11.533], [2.513, 0.202, 10.058], [10.092, 5.455, 14.577], [3.418, 9.474, 7.624], [3.612, 3.951, 12.908], [8.483, 7.932, 8.568], [3.542, 1.701, 14.128], [4.455, 5.193, 6.073], [5.246, 6.572, 5.71], [1.819, 4.564, 6.437], [7.108, 1.825, 12.898], [4.248, 5.209, 7.73], [4.519, 2.905, 13.777], [0.884, 3.81, 10.65], [0.709, 7.63, 15.029], [10.004, 4.372, 11.42], [0.328, 7.123, 9.033], [6.668, 7.56, 11.459], [6.97, 9.888, 14.791], [2.175, 4.911, 10.937], [0.644, 3.569, 8.941], [4.739, 2.2, 7.787], [10.146, 8.079, 6.659], [4.772, 8.794, 7.048], [8.355, 7.717, 11.591], [6.522, 4.073, 8.122], [7.016, 1.912, 6.509], [3.622, 9.763, 9.227], [6.17, 6.789, 8.169], [7.309, 0.902, 11.574], [5.922, 2.996, 7.031], [5.887, 7.631, 6.795], [8.066, 1.607, 10.324], [8.675, 8.676, 7.143], [10.134, 1.964, 16.954], [8.685, 10.321, 7.192], [1.384, 2.524, 11.441], [0.257, 4.085, 6.334], [2.465, 3.141, 6.958], [8.796, 7.478, 13.089], [2.119, 8.528, 7.477], [7.323, 1.287, 8.958], [10.026, 3.853, 7.788], [3.101, 0.407, 6.891], [5.366, 3.873, 5.771], [5.98, 6.069, 11.577], [0.922, 7.451, 7.54], [8.428, 4.068, 11.763], [7.182, 5.106, 12.156], [9.201, 5.213, 8.188], [3.039, 5.331, 12.29], [5.51, 5.292, 10.214], [3.167, 1.871, 7.639], [7.318, 8.254, 6.305], [9.633, 2.509, 21.887], [8.278, 9.513, 23.348], [3.027, 6.009, 23.357], [8.278, 6.008, 23.349], [9.646, 6.008, 21.88], [6.976, 4.256, 22.986], [9.645, 9.51, 21.878], [6.552, 7.785, 17.467], [7.058, 9.341, 19.301], [4.122, 7.607, 17.808], [1.731, 7.759, 22.987], [6.983, 7.76, 22.978], [4.659, 4.451, 17.504], [8.219, 0.773, 21.397], [5.828, 2.511, 23.415], [8.064, 9.34, 17.485], [5.482, 7.937, 19.206], [2.969, 4.251, 21.406], [7.131, 4.642, 18.034], [1.723, 0.761, 22.994], [1.657, 2.15, 19.148], [4.457, 9.644, 19.819], [10.211, 4.313, 17.76], [2.381, 4.964, 18.777], [10.267, 3.672, 15.784], [0.575, 2.509, 23.417], [5.498, 4.257, 21.602], [5.184, 8.007, 15.936], [5.539, 4.16, 19.267], [4.393, 6.009, 21.885], [0.25, 4.257, 21.604], [5.838, 6.014, 23.407], [1.772, 5.18, 15.783], [8.253, 3.581, 16.018], [2.982, 7.761, 21.403], [5.497, 0.763, 21.602], [4.381, 2.51, 21.894], [0.57, 2.634, 14.311], [0.113, 0.768, 18.522], [3.524, 9.031, 15.73], [5.839, 9.508, 23.408], [5.612, 2.395, 12.648], [5.508, 7.761, 21.591], [1.52, 7.474, 17.647], [6.976, 0.762, 22.986], [6.967, 2.68, 19.504], [4.393, 9.511, 21.886], [10.451, 7.625, 18.776], [3.019, 2.512, 23.375], [3.289, 0.891, 19.226], [8.22, 4.25, 21.398], [8.467, 3.017, 18.086], [0.586, 6.013, 23.411], [10.155, 9.812, 17.085], [3.027, 9.512, 23.359], [4.366, 2.559, 19.86], [0.249, 0.764, 21.603], [2.968, 0.773, 21.408], [8.972, 7.2, 15.057], [4.613, 6.156, 15.639], [1.725, 4.256, 22.993], [8.27, 2.511, 23.366], [8.1, 0.867, 18.14], [0.26, 7.76, 21.594], [7.245, 6.352, 15.263], [8.233, 7.761, 21.393], [6.424, 0.763, 19.479], [0.795, 4.096, 19.442], [10.245, 5.945, 19.795], [0.585, 9.506, 23.41], [2.001, 10.448, 17.964], [10.004, 9.473, 19.606], [5.415, 3.419, 14.982], [2.016, 6.097, 13.275], [3.097, 5.921, 17.27], [1.595, 9.242, 16.23], [6.396, 10.042, 16.298], [5.107, 6.044, 19.82], [9.732, 0.628, 14.984], [4.978, 0.94, 18.12], [3.875, 2.62, 10.851], [4.342, 0.759, 16.004], [4.777, 9.346, 12.106], [5.917, 8.931, 14.071], [1.417, 0.061, 14.817], [9.13, 7.495, 17.279], [9.078, 9.054, 11.011], [1.645, 1.332, 13.245], [9.746, 2.53, 19.669], [6.296, 4.809, 16.143]]}, "run_times": ["melt and quench of 2 cells with the learned potential PET-MAD, 64 runs (162 atoms): 2,088 to 6,656 s each on 4 vCPUs (AMD EPYC, Intel Xeon).", "r²SCAN relaxation, 127 runs (162 atoms): 109 to 982 s each on 16 vCPUs (AMD EPYC, Intel Xeon).", "HSE06 single point, 4 runs (162 atoms): 477 to 1,001 s each on 16 vCPUs (AMD EPYC, Intel Xeon)."]}